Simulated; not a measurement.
{"property": "core-level binding energies and their shifts (XPS)", "surface": "bare Cu₂O(111)", "species": "Hthd (2,2,6,6-tetramethyl-3,5-heptanedione (enol)), after a reaction on the surface. It is split into C11H19O2 (bonded to the surface's Cu) and H (bonded to the surface's O). Within the adsorbate 1 O–H bond opened.", "structure_from": "r²SCAN+rVV10 in our DFT code relaxed it, after a search with a learned potential. That search was for the whole adsorbate and met this product on the way, so other products may lie lower, and the barrier to it wasn't calculated. In that functional it lies at -1.79 eV from the clean slab and the free adsorbate.", "series": ["Core levels of the products of the adsorption of the β-diketones on bare Cu₂O(111), changing the end groups"], "slab": "The slab was cut from the bulk crystal, with 4 trilayers, of which the lowest 2 are held. Its back is bare and relaxed. Here its cell has 34 O, 64 Cu, 11 C and 20 H in all, on 1.24 nm², which makes 0.81 of the added species per nm². This is the stoichiometric face, whose singly bonded Cu have sunk sideways, 1.6 Å from their sites, and move easily. A face without them may be more stable, and wasn't tried. The clean face is metastable, as a rearranged form of a slab of 96 atoms lies about 0.1 eV lower in r²SCAN+rVV10.", "definition": "A binding energy is the energy that takes one electron out of that atom's core shell, with the other electrons relaxed and the nuclei held, as in the main line of an X-ray photoelectron spectrum (XPS). It counts from the clean face's vacuum level, with the substrate's own lines held where they are on the clean face, as spectra are aligned in practice. A measured spectrum counts from the sample's Fermi level, and so lies several eV lower, so it's the distances between the lines here, the substrate's included, that compare with one. A shift is this line less the other, so that a positive one is a higher binding energy. Its initial-state part is the change in the depth of the shell's Kohn–Sham level without a hole, and its final-state part is the rest, which is negative where the hole is better screened. Satellites, multiplets and vibrations are left out.", "method": "Plane-wave PAW DFT in VASP 6.6.1, in r²SCAN, HSE06 and PBEsol, all on that one structure, with a cutoff of 450 eV, real-space projectors, Gaussian smearing of 0.05 eV, the Γ point, and the Coulomb kernel cut off across the vacuum. The PAW files are O, Cu, C and H. Each energy is the difference of two self-consistent total energies, with and without the hole (ΔSCF). The hole is spherical and has no spin, and the rest of the core is frozen. The runs have no spin. The electron leaves the slab. Our own classical correction turns the thin slab, with a hole in every cell, into a thick solid with one hole. It treats the hole as a charge in a layered dielectric (after Komsa and Pasquarello, Phys. Rev. Lett. 110, 095505, 2013), whose permittivity is the slab's own answer to a field in r²SCAN. With a hole the bands' fillings are held, with few or no empty bands, so VASP's warnings of too few bands and of their order are expected. The energy is minimised until a step gains under 3 meV, or for at most 16 steps (twice, if those still gain over 30), in PBEsol from the ground state's orbitals, and then in each other functional from the last one's. That aims at the state which grows out of the ground state, though where the hole pulls an empty level down, electrons can drift into it. Charges are Bader's, from critic2, and count the hole's own. They're only a rough guide to a shift, since a hole makes its atom's basin swell, and the border between two atoms of one element moves easily. So a species' gain of Bader electrons overstates what the hole draws from the slab, most of all where its atom is bonded to the surface. A bond here is a distance within about 0.4 Å of the sum of two covalent radii.", "scale": "The calculation gives only differences, so each functional is made to match one measured line of each element, which no shift depends on: O 1s at 539.9 eV in H2O gas (as given by Ozaki et al., 2016); C 1s at 290.84 eV in CH4 gas (as given by Wang and Chong, 2025); Cu 2p3/2 at 932.7 eV from the Fermi level in copper (as given by the X-Ray Data Booklet), with HSE06 made to match r²SCAN on Cu(hfac)(vtms) gas instead. ", "known_errors": "Our lab check was on OH, water and small molecules on oxides, half of them on TiO₂. r²SCAN missed 14 measured shifts between two lines of one element in one sample by 0.30 eV on average, or 11% of their mean size (HSE06 by 0.31 eV and PBEsol by 0.29 eV), and by 1.1 at most, and had the right sign in 14 of the 14 of 0.2 eV or more. It missed 4 distances between lines of unlike elements by 0.34 eV on average, or 0.16% (HSE06 by 0.26 eV and PBEsol by 0.53 eV), and by 0.5 at most. That met our own marks. It had no case like this one, with such a species on this sort of substrate, so these values' errors may be larger. A transition metal's own line in a compound is less sure: r²SCAN missed 6 measured shifts of Ti, Cr, Fe and Co between gases by 0.45 eV on average, or 18% (HSE06 by 0.30 eV). The scale of Cu is set in a metallic crystal, and carries over to other materials less well. On such scales r²SCAN's binding energies of gases were off from measurements by -0.1 to +0.1 eV for Sn, -1.2 to -0.3 eV for Ti, -1.1 to -0.3 eV for Cr, +0.3 to +0.4 eV for Fe and +0.2 to +0.9 eV for Co (at most 0.3%), and no other element was tested. A distance between such a line and another element's has that error too, and shifts between like compounds should be surer. On the molecules by which we chose the PAW files, r²SCAN's shifts differed on average from those of all-electron PySCF, whose whole core relaxes, by 0.03 eV for O (2%; 8 molecules; 0.05 eV in the final-state part alone), 0.05 eV for C (1%; 10 molecules; 0.03 eV in the final-state part alone) and 0.09 eV for Cu (16%; 3 molecules; 0.10 eV in the final-state part alone). In tests on a few insulators and semiconductors, a line moved by 0.03 eV on average and 0.16 at most with the holes twice as far apart, at the same coverage (21 holes, in PBEsol); by 0.03 eV on average and 0.10 at most with a thicker slab (9 holes, in PBEsol); by 0.01 eV on average and 0.08 at most with a finer k-mesh (15 holes, in PBEsol); by 0.03 eV on average and 0.13 at most with a cutoff of 600 eV and exact projectors (9 holes, in r²SCAN). Between our thin slabs of one compound, the distance of the substrate's own lines from each other varies by up to about 0.4 eV (0.7 in SrTiO₃). No shift of a surface species from a free molecule was checked against measurements, and such a one also has the error of the face's vacuum level. The lines are for this coverage, and include the field of the species in the other cells. In three PBEsol tests outside metals, a quarter of the coverage moved a line by 0.14 to 0.37 eV, or 14 to 27% of the species' change to the vacuum level. A line also depends on its structure: bonds 0.02 Å shorter moved one molecule's Hf 4f by 0.22 eV.", "doubts_on_the_structure": ["Its slab is in a rearranged form, 0.1 eV below that of the clean face whose lines are given here, and its energy counts from that lower one."], "substrate": {"about": "Its own lines are of a hole on one atom near the clean slab's middle, which is only 4 Å under its outermost atoms, moved by their initial-state shifts to the mean of that element's atoms there.", "binding_energy_eV": {"Cu 2p3/2": {"r²SCAN": 937.39, "HSE06": 937.46, "PBEsol": 937.4}, "O 1s": {"r²SCAN": 535.73, "HSE06": 535.67, "PBEsol": 536.01}}, "standard_deviation_of_those_atoms'_levels_in_r²SCAN_eV": {"Cu": 0.1, "O": 0.0}, "electronic_permittivity_in_the_slab's_middle_in_r²SCAN": 9.2, "change_of_the_vacuum_level_from_the_clean_face's_in_r²SCAN_eV": -1.14}, "lines": [{"line": "O 1s", "atom": "O1", "which_is": "O in C11H19O2, bonded to C, and to Cu of the surface", "atoms_like_it_with_itself": 2, "bond_lengths_ang": {"C": [1.28], "surface Cu": [1.87]}, "height_over_the_clean_face's_outermost_heavy_atom_ang": 0.9, "doubt": "Its energy was slow to settle, probably as electrons drifted into a level that the hole pulls down. So every functional's value may include some or all of that transfer, and a measured line may be split, or lie higher. ", "binding_energy_eV": {"r²SCAN": 536.81, "HSE06": 536.73, "PBEsol": 536.92}, "shifts": [{"from": "the substrate's own line", "eV": {"r²SCAN": 1.08, "HSE06": 1.06, "PBEsol": 0.91}, "initial-state_part_in_r²SCAN_eV": 0.04, "final-state_part_in_r²SCAN_eV": 1.04}, {"from": "free Hthd's O bonded to C", "eV": {"r²SCAN": -0.15, "HSE06": -0.19, "PBEsol": -0.17}, "initial-state_part_in_r²SCAN_eV": 1.64, "final-state_part_in_r²SCAN_eV": -1.79}], "in_r²SCAN": {"bader_charge_without_and_with_the_hole_e": [-1.21, -0.74], "species'_gain_of_bader_electrons_with_the_hole": 0.26, "range_of_the_like_atoms'_initial-state_shifts_from_this_one_eV": [0.0, 0.1], "correction_for_the_hole's_images_already_included_eV": 2.72}}, {"line": "C 1s", "atom": "C2", "which_is": "C in C11H19O2, bonded to O and 2 C", "atoms_like_it_with_itself": 2, "bond_lengths_ang": {"O": [1.28], "C": [1.4, 1.53]}, "height_over_the_clean_face's_outermost_heavy_atom_ang": 2.2, "rerun": "So r²SCAN and HSE06 were run again from r²SCAN's own ground state, which stops sooner, with less of that transfer, and those are the values here. Where a transfer is real, the first value may be the better one. PBEsol's correction for the images takes the new dipole too. At first r²SCAN gave 291.33 eV.", "doubt": "Its energy was slow to settle, probably as electrons drifted into a level that the hole pulls down. So every functional's value may include some or all of that transfer, and a measured line may be split, or lie higher. ", "binding_energy_eV": {"r²SCAN": 291.61, "HSE06": 291.9, "PBEsol": 291.57}, "shifts": [{"from": "free Hthd's C bonded to O and 2 C (the mean of 2 such atoms, at 292.26 eV in r²SCAN, which lie from 292.21 to 292.31)", "eV": {"r²SCAN": -0.65, "HSE06": -0.55, "PBEsol": -0.69}, "initial-state_part_in_r²SCAN_eV": 1.19, "final-state_part_in_r²SCAN_eV": -1.84}], "in_r²SCAN": {"bader_charge_without_and_with_the_hole_e": [0.75, -0.36], "species'_gain_of_bader_electrons_with_the_hole": 0.34, "range_of_the_like_atoms'_initial-state_shifts_from_this_one_eV": [0.0, 0.08], "correction_for_the_hole's_images_already_included_eV": 2.75}}, {"line": "C 1s", "atom": "C3", "which_is": "C in C11H19O2, bonded to 3 H and C", "atoms_like_it_with_itself": 6, "bond_lengths_ang": {"H": [1.09, 1.09, 1.1], "C": [1.53]}, "height_over_the_clean_face's_outermost_heavy_atom_ang": 2.4, "binding_energy_eV": {"r²SCAN": 289.72, "HSE06": 289.81, "PBEsol": 289.67}, "shifts": [{"from": "free Hthd's C bonded to 3 H and C (the mean of 6 such atoms, at 290.37 eV in r²SCAN, which lie from 290.15 to 290.46)", "eV": {"r²SCAN": -0.65, "HSE06": -0.59, "PBEsol": -0.72}, "initial-state_part_in_r²SCAN_eV": 0.86, "final-state_part_in_r²SCAN_eV": -1.51}], "in_r²SCAN": {"bader_charge_without_and_with_the_hole_e": [-0.03, -1.12], "species'_gain_of_bader_electrons_with_the_hole": 0.14, "range_of_the_like_atoms'_initial-state_shifts_from_this_one_eV": [-0.03, 0.23], "correction_for_the_hole's_images_already_included_eV": 2.86}}, {"line": "C 1s", "atom": "C4", "which_is": "C in C11H19O2, bonded to H and 2 C", "atoms_like_it_with_itself": 1, "bond_lengths_ang": {"H": [1.08], "C": [1.4, 1.41]}, "height_over_the_clean_face's_outermost_heavy_atom_ang": 2.8, "doubt": "Its energy was slow to settle, probably as electrons drifted into a level that the hole pulls down. So every functional's value may include some or all of that transfer, and a measured line may be split, or lie higher. ", "binding_energy_eV": {"r²SCAN": 289.21, "HSE06": 289.26, "PBEsol": 289.29}, "shifts": [{"from": "free Hthd's C bonded to H and 2 C", "eV": {"r²SCAN": -0.51, "HSE06": -0.47, "PBEsol": -0.54}, "initial-state_part_in_r²SCAN_eV": 1.01, "final-state_part_in_r²SCAN_eV": -1.52}], "in_r²SCAN": {"bader_charge_without_and_with_the_hole_e": [-0.01, -1.27], "species'_gain_of_bader_electrons_with_the_hole": 0.26, "correction_for_the_hole's_images_already_included_eV": 2.86}}, {"line": "C 1s", "atom": "C5", "which_is": "C in C11H19O2, bonded to 4 C", "atoms_like_it_with_itself": 2, "bond_lengths_ang": {"C": [1.53, 1.53, 1.54, 1.54]}, "height_over_the_clean_face's_outermost_heavy_atom_ang": 3.1, "binding_energy_eV": {"r²SCAN": 290.59, "HSE06": 290.74, "PBEsol": 290.67}, "shifts": [{"from": "free Hthd's C bonded to 4 C (the mean of 2 such atoms, at 290.85 eV in r²SCAN, which lie from 290.72 to 290.98)", "eV": {"r²SCAN": -0.26, "HSE06": -0.21, "PBEsol": -0.31}, "initial-state_part_in_r²SCAN_eV": 0.99, "final-state_part_in_r²SCAN_eV": -1.25}], "in_r²SCAN": {"bader_charge_without_and_with_the_hole_e": [0.08, -0.98], "species'_gain_of_bader_electrons_with_the_hole": 0.18, "correction_for_the_hole's_images_already_included_eV": 2.98}}, {"line": "Cu 2p3/2", "atom": "Cu6", "which_is": "surface Cu bonded to O, and to O of the species", "atoms_like_it_with_itself": 2, "bond_lengths_ang": {"O": [1.86], "species O": [1.88]}, "height_over_the_clean_face's_outermost_heavy_atom_ang": -0.5, "binding_energy_eV": {"r²SCAN": 937.6, "HSE06": 937.69, "PBEsol": 937.58}, "shifts": [{"from": "the substrate's own line", "eV": {"r²SCAN": 0.21, "HSE06": 0.23, "PBEsol": 0.19}, "initial-state_part_in_r²SCAN_eV": -0.29, "final-state_part_in_r²SCAN_eV": 0.5}], "in_r²SCAN": {"bader_charge_without_and_with_the_hole_e": [0.61, 1.18], "range_of_the_like_atoms'_initial-state_shifts_from_this_one_eV": [0.0, 0.25], "correction_for_the_hole's_images_already_included_eV": 2.44}}, {"line": "O 1s", "atom": "O7", "which_is": "surface O bonded to H and 3 Cu", "atoms_like_it_with_itself": 1, "bond_lengths_ang": {"H": [0.97], "Cu": [1.84, 1.86, 2.0]}, "hydrogen_bonds": ["donated to O, 1.99 Å from the H"], "height_over_the_clean_face's_outermost_heavy_atom_ang": -0.4, "binding_energy_eV": {"r²SCAN": 537.65, "HSE06": 537.61, "PBEsol": 537.76}, "shifts": [{"from": "the substrate's own line", "eV": {"r²SCAN": 1.92, "HSE06": 1.94, "PBEsol": 1.75}, "initial-state_part_in_r²SCAN_eV": 0.84, "final-state_part_in_r²SCAN_eV": 1.08}], "in_r²SCAN": {"bader_charge_without_and_with_the_hole_e": [-1.24, -0.86], "correction_for_the_hole's_images_already_included_eV": 2.45}}], "agreement_of_the_functionals": {"shifts_whose_sign_they_agree_on": 8, "shifts_whose_sign_they_disagree_on": 0, "their_mean_span": "0.11 eV, or 16% of the shifts' mean size"}, "clean_face's_top_atoms'_binding_energies_in_r²SCAN_eV": ["O bonded to 3 Cu, 0.0 Å deep: 535.11", "Cu bonded to 2 O, 0.7 Å deep: 937.66", "O bonded to 4 Cu, 1.1 Å deep: 536.13", "Cu bonded to O, 1.2 Å deep: 937.54", "O bonded to 4 Cu, 2.5 Å deep: 535.58"], "structure": {"about": "In Å, with z along the outward normal. The atoms with lines are numbered, and the rest of the species and the slab's nearest atoms follow.", "cell_ang": [[11.965, 0.0, 0.0], [-5.982, 10.362, 0.0], [0.0, 0.0, 24.0]], "atoms": ["O1 0.00 0.00 0.00", "C2 -0.08 -0.15 1.27", "C3 -1.81 1.66 1.49", "C4 0.28 -1.35 1.90", "C5 1.01 -3.77 2.18", "Cu6 1.69 -3.49 -1.44", "O7 2.30 -0.56 -1.35", "C 0.61 2.11 1.94", "C -0.52 1.07 2.08", "C -0.74 0.77 3.56", "C 0.86 -2.50 1.32", "O 1.28 -2.52 0.12", "C -0.38 -4.38 2.37", "C 1.62 -3.42 3.55", "C 1.93 -4.78 1.49", "H 1.55 1.73 2.36", "H 0.34 3.03 2.45", "H 0.79 2.35 0.88", "H -2.62 0.93 1.48", "H -1.65 2.00 0.46", "H -2.11 2.53 2.07", "H 0.17 0.42 4.05", "H -1.53 0.03 3.71", "H -1.05 1.69 4.07", "H 0.07 -1.41 2.95", "H -0.81 -4.67 1.41", "H -0.30 -5.28 2.99", "H -1.06 -3.68 2.86", "H 1.79 -4.34 4.11", "H 2.57 -2.90 3.45", "H 0.95 -2.80 4.15", "H 2.03 -5.66 2.13", "H 2.92 -4.38 1.30", "H 1.50 -5.12 0.55", "H 2.06 -0.78 -0.43", "Cu 3.94 -1.26 -1.80", "O 2.16 -3.75 -3.23", "Cu 2.18 1.23 -1.81", "Cu -0.52 1.02 -1.48", "Cu 0.57 -1.25 -2.07", "O -0.84 -5.56 -0.84", "Cu 0.67 -6.21 -1.57", "O -3.67 0.14 -0.82", "Cu -3.66 1.80 -1.47", "Cu -1.09 -3.94 -1.61", "Cu 0.79 4.09 -1.43", "Cu 0.67 -4.59 -3.98", "Cu 2.07 -2.07 -4.03", "Cu -2.01 4.34 -1.53", "Cu -2.47 -0.94 -1.64", "O -1.13 -2.14 -2.01", "O -3.61 3.56 -1.98", "Cu 3.48 0.55 -4.11", "O 2.19 3.04 -1.98", "O -0.56 5.02 -0.71", "Cu 3.67 -4.54 -3.95", "Cu 0.58 0.62 -3.99", "O 1.99 -0.34 -4.74"]}, "run_times": ["the ground state of a slab in VASP, in PBEsol and then r²SCAN and then HSE06, with its answer to a field (129 atoms): 3,835 s on 16 vCPUs (AMD EPYC).", "a core hole of a slab in VASP, in PBEsol and then r²SCAN and then HSE06, 7 runs (129 atoms): 1,803 to 3,346 s each on 16 vCPUs (AMD EPYC, Intel Xeon).", "a core hole of a slab in VASP, in r²SCAN and then HSE06 (129 atoms): 3,444 s on 16 vCPUs (AMD EPYC)."]}